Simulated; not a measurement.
{"formula": "PaMnFeP2", "space_group": "I-4m2", "property": "plasma frequency and Fermi velocity", "method": {"name": "r²SCAN", "program": "The DFT code and BoltzTraP2 26.3.1", "known_error": "In our tests on 28 metals, its plasma frequencies missed the measured ones by 13% in the median and were mostly too high, most of all in the magnets Fe and FeSn, at 1.7 and 2.6 times the measured."}, "notes": ["BoltzTraP2 interpolated the bands from 264 irreducible k-points. The sums over the Fermi surface are at 300 K, without spin–orbit coupling. The plasma frequency is Drude's, unscreened. All electrons are taken to have one mean free path λ, which isn't calculated. Correlations that make electrons heavier are left out.", "In reality an actinide's 5f bands are much changed by spin–orbit coupling and by correlation, which are left out, so these figures are only a rough guide wherever those bands reach the Fermi level.", "The remaining notes are on the crystal's structure and ground state.", "Few compounds of Pa have been made, so a missing competing phase is likelier than usual.", "r²SCAN puts the magnetic metals Cr, Fe and Co too low in energy beside many of their compounds, so one that has been made can seem unstable, most of all where that element is among its competing phases.", "DFT can miss strong correlation in the 5f bands of protactinium, so the real states at the Fermi level may be quite different."], "structure": {"cell": {"a": 3.877, "c": 9.3}, "sites": [["Pa", "2a", 0, 0, 0], ["Mn", "2c", 0, 0.5, 0.25], ["Fe", "2d", 0, 0.5, 0.75], ["P", "4e", 0, 0, 0.3642]], "relaxed_in": "r²SCAN", "starting_structure": "a calculated one from the Alexandria database"}, "values": {"plasma_frequency_eV": 1.57, "rms_fermi_velocity_1e5_m_per_s": 1.83, "resistivity_times_mean_free_path_1e-16_ohm_m2": 37.9, "lowest_plasma_frequency_eV": 1.42, "highest_plasma_frequency_eV": 1.83, "resistivity_times_mean_free_path_along_best_axis_1e-16_ohm_m2": 29.4, "resistivity_times_mean_free_path_along_worst_axis_1e-16_ohm_m2": 44.4}, "ground_state": {"method": "r²SCAN", "program": "dft", "energy_above_hull_meV_per_atom": 81, "magnetic_order": "none"}, "notes_on_the_results": {"notes": ["The plasma frequency is 1.42 eV in the ab plane and 1.83 along c, with a root mean square of 1.57. On their own k-mesh, these sums have 0.39 states per eV and atom at the Fermi level.", "The resistivity times λ is 44.4 × 10⁻¹⁶ Ω m² in the ab plane and 29.4 along c, with a harmonic mean of 37.9."]}, "run_times": {"this_property": ["r²SCAN single point with band energies, 3 runs (5 atoms, 600 k-points): from 22 s (bands at 108 k-points) to 35 s (bands at 320 k-points) on 4 vCPUs (Intel Xeon), summing to 89 s.", "BoltzTraP2, band interpolation and Boltzmann transport, 2 runs (5 atoms, 4 bands): 3 s (108 irreducible k-points) and 3 s (264 irreducible k-points) on 4 vCPUs (AMD EPYC).", "Together these used 6.3 vCPU-minutes."]}}